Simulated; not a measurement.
{"formula": "Fe0.25Ti0.75Pt3", "space_group": "Pm-3m", "property": "random alloy", "of": {"alloy": "Fe1-xTixPt3", "x": 0.75}, "method": {"name": "r²SCAN on a special quasirandom cell of 64 atoms, at 0 K and without the entropy of mixing", "program": "The DFT code, and icet 4.0 for the arrangement", "known_error": "We have no test on such alloys, and in our tests on eight alloys of two metals, the mixing energy missed the measured or fitted one by 17 meV per atom on average, and by 48 in Cu–Au."}, "notes": ["In our tests on metals, r²SCAN made strong magnets' moments 14% too large on average, and gave moments to many that have no magnetic order, which can also shift a mixing energy.", "The cell holds only 4 Fe atoms, so it is a rough stand-in for a random alloy.", "The distances are means over each shared site's 12 nearest atoms.", "The formation energy is relative to ω-Ti (lower in r²SCAN than its usual form), ferromagnetic bcc Fe and fcc Pt.", "r²SCAN puts the magnetic metals Cr, Fe and Co too low in energy beside many of their compounds, so one that has been made can seem unstable, most of all where that element is among its competing phases. In our tests, the formation energies of CoSb, Co₂P, Zr₂Co, HfCo₂, FeGe, FeSi and Cr₃Si lay about 0.1 to 0.2 eV per atom above measured ones, but those of Pt's alloys with Cr or Fe (CrPt₃, FePt, FePt₃ and Fe₃Pt) lay about as far below."], "caution": "Some of these results are doubtful; see the notes after them.", "structure": {"cell": {"a": 3.911}, "sites": [[{"Fe": 0.25, "Ti": 0.75}, "1a", 0, 0, 0], ["Pt", "3c", 0, 0.5, 0.5]], "relaxed_in": "r²SCAN", "starting_structure": "one between the relaxed FePt3 and TiPt3, both begun in the structure of FePt3, which is a measured one from the Crystallography Open Database"}, "values": {"mixing_energy_meV_per_atom": -16.9, "interaction_parameter_eV_per_shared_site": -0.36, "formation_energy_eV_per_atom": -0.779, "net_spin_moment_μB_per_atom": null, "mean_sizes_of_spin_moments_in_atomic_spheres_μB": {"Fe": 3.63, "Pt": 0.05}, "density_g_per_cm3": 17.63, "volume_Å3_per_atom": 14.96, "volume_above_vegards_law_percent": 0.0, "mean_nearest_neighbour_distances_Å": {"Fe–Pt": 2.77, "Ti–Pt": 2.76}}, "ground_state": {"method": "r²SCAN", "program": "dft", "energy_above_hull_meV_per_atom": 0}, "notes_on_the_results": {"notes": ["Among measured and predicted phases the hull is of Ti2FePt9 (P4/mmm) and TiPt3 (P6_3/mmc), and lies 16 meV per atom below the end members in this structure, from which the mixing energy is taken. The alloy lies below that hull.", "The mixing energy takes the end members on the cell's own k-points, and would be −16.9 meV per atom with them on their usual meshes. In our tests on small cells of metals, the k-points left errors of up to 4 meV per atom in the mixing energy.", "The cell's spins were started in the antiferromagnetic order that was found for FePt3. No other start was tried, so a lower state may exist, and a real alloy's spins may be disordered. The mixing energy is taken from each end member's own lowest state, which for TiPt3 has no moments.", "The cell's net moment of 0.15 μB per atom doesn't count as a value, since it depends on how this one arrangement shares the atoms between the two directions of spin.", "The structure is the supercell's average, in FePt3's symmetry, and the atoms lie up to 0.01 Å from its sites. A learned potential took the relaxation's first steps, and DFT finished it.", "Another structure of this formula, one from Alexandria in space group P4/mmm, lies 1 meV per atom below the crystal, which counts as a tie, and has nearly the same volume."]}, "run_times": {"this_property": ["r²SCAN single point, 9 runs: from 4 s (4 atoms, 686 k-points, light settings) to 11 s (8 atoms, 432 k-points, spin-polarised, light settings) on 4 vCPUs, summing to 79 s.", "r²SCAN single point, 3 runs (spin-polarised): from 13 s (16 atoms, 256 k-points, light settings) to 81 s (16 atoms, 864 k-points) on 16 vCPUs, summing to 2.0 min.", "r²SCAN relaxation (4 atoms, 686 k-points, spin-polarised, 5 steps): 7 s on 4 vCPUs (AMD EPYC).", "r²SCAN relaxation, 3 runs (spin-polarised, 5 steps): from 15 s (4 atoms, 3,456 k-points) to 44 s (8 atoms, 300 k-points) on 16 vCPUs, summing to 90 s.", "r²SCAN single point (4 atoms, 686 k-points, spin-polarised, light settings): 10 s on 4 vCPUs (AMD EPYC).", "r²SCAN single point with band energies (8 atoms, 1,728 k-points, bands at 175 k-points, spin-polarised): 30 s on 16 vCPUs (AMD EPYC).", "r²SCAN single point with density of states (8 atoms, 144 k-points, 1,152-point k-mesh for the density of states, spin-polarised): 19 s on 4 vCPUs (AMD EPYC).", "r²SCAN+SOC single point with density of states (8 atoms, 144 k-points, 1,152-point k-mesh for the density of states): 2.0 min on 16 vCPUs (Intel Xeon).", "The learned potential PET-MAD, first guess at the structure, which DFT may not use (4 atoms): 9 s on 4 vCPUs (AMD EPYC).", "r²SCAN single point, 11 runs: from 4 s (4 atoms, 686 k-points, light settings) to 29 s (8 atoms, 1,000 k-points, spin-polarised) on 4 vCPUs (AMD EPYC), summing to 1.7 min.", "r²SCAN single point (64 atoms, 5×5×5 k-mesh, spin-polarised): 12 min on 16 vCPUs (AMD EPYC).", "r²SCAN relaxation, 2 runs (4 atoms, 4 steps): 7 s (686 k-points) and 12 s (3,456 k-points) on 4 vCPUs (AMD EPYC).", "r²SCAN relaxation (64 atoms, 60 k-points, spin-polarised, 4 steps): 8.7 min on 16 vCPUs (AMD EPYC).", "r²SCAN single point with band energies (4 atoms, 686 k-points, bands at 140 k-points): 7 s on 4 vCPUs (AMD EPYC).", "The learned potential PET-OMat, relaxations of the shaken end members, with the choice of their supercell (64 atoms): 28 s on 4 vCPUs (AMD EPYC).", "icet and the learned potential PET-OMat, search for a special quasirandom structure, and its relaxation to start DFT from (64 atoms): 24 s on 4 vCPUs (AMD EPYC).", "Together these used 7.5 vCPU-hours.", "Of these, the runs added for a random alloy's supercell (methods run: r²SCAN, a learned potential) used 7.0 vCPU-hours.", "A calculation may also rest on runs that weren't added for it.", "Its runs, timed or not, include those on its pure end members."]}}